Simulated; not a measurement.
{"fragment": "CH3OH", "formula": "CH4O", "face": "Pt(111)", "about": "Part of a network of reactions for the thermal atomic layer deposition of Pt on itself. The slab was cut from the crystal at rev-vdW-DF2's lattice (a = 3.954 Å), and is 6.8 Å thick, with its lowest 50% of atoms held. In rev-vdW-DF2's tests of this slab with Cl, CO and an adatom, a finer k-mesh than the energies' moved an energy of adsorption by up to 0.02 eV (1.5%), a wider cell (where the site was the same) by 0.03 eV (1.7%), and more held layers by 0.04 eV (2.7%), where the percentages are of those energies' mean size.", "method": "Plane-wave PAW DFT. rev-vdW-DF2 made the structures and vibrations, from starts that learned potentials proposed, and r²SCAN+rVV10, optB88-vdW and RPBE are single points on those structures. optB88-vdW is close kin to rev-vdW-DF2, so their agreement shows little, and RPBE has no dispersion, so it binds large fragments too weakly. A star marks what is adsorbed. Each fragment is alone in its cell on a clean face, where a film that grows is crowded and rough. Energies are electronic, with no zero-point energy unless they say so. The slab is Pt76, with its lowest 38 atoms held, in a cell of 1.29 nm² by 25 Å, with a dipole correction. Its k-mesh is 2×2 shifted for structures and 3×3 shifted for energies, which are extrapolated from a Gaussian smearing of 0.2 eV. Each energy had a search for lower electronic states. rev-vdW-DF2's also tested for a magnet, and the other methods have spin only where it found one. Free molecules and solids were relaxed in rev-vdW-DF2 too, in cells and meshes of their own, and each method has one cutoff for them and the slab. Atoms count as bonded within 1.22 times the sum of their covalent radii plus 0.1 Å, and hollows of different stacking aren't told apart. Wavenumbers are with the slab held still, so by the reduced mass the stretch of a bond to one of its atoms is too low, by up to about half where that atom is much the lighter.", "search": "The learned potential PET-MAD relaxed 40 starts, which were made by docking it at random sites. It then tried 16 changes to the lowest. Another learned potential relaxed 96 more starts. DFT relaxed 2 of the proposed structures.", "known_errors": ["Against 9 binding energies of H, O and small molecules on Ru, Rh and Ir, derived from measurements, the mean absolute error was 0.33 eV (29% of the mean size) in rev-vdW-DF2, 0.49 (43%) in r²SCAN+rVV10, 0.33 (29%) in optB88-vdW and 0.29 (25%) in RPBE. In rev-vdW-DF2, all of them were too strong. RPBE's error is mostly that of NH₃ and two alkanes, which it binds too weakly or not at all. In rev-vdW-DF2, 7 differences between them of over 0.2 eV (0.61 on average) were 25% off, and 100% had the right sign. So rev-vdW-DF2 missed our pass mark (0.2 eV and 25%, with differences under 50% off and 85% right in sign). Trends between faces are barely tested. No measured case had a halogen, a precursor or a large ligand, or was on Mo or a compound.", "A random 75 early fragments were searched again, about three times as hard and from another seed. In rev-vdW-DF2 that found a state over 0.1 eV lower (3% of a mean formation energy) in 6 of them, by at most 0.8 eV. The larger ones among them had had about 50 to 65 starts on PET-MAD, where later ones have 112."], "adsorption_energy_eV": {"reaction": "CH3OH(g) → CH3OH*", "rev-vdW-DF2": -0.57, "r²SCAN+rVV10": -0.74, "optB88-vdW": -0.61, "RPBE": 0.06, "range": "0.80 eV, 162% of their mean size (0.17 eV without RPBE)", "signs": "differ, but only by RPBE's"}, "formation_energy_eV": {"reaction": "CH4(g) + H2O(g) → CH3OH* + H2(g)", "rev-vdW-DF2": 0.6, "r²SCAN+rVV10": 0.54, "optB88-vdW": 0.54, "RPBE": 1.34, "range": "0.80 eV, 106% of their mean size (0.06 eV without RPBE)", "signs": "agree"}, "desorption": {"about": "Whole, by detailed balance with an ideal gas, assuming that every collision sticks with no barrier, on 15 sites a nm². It may react sooner. The adsorbate's atoms vibrate harmonically on a rigid slab, with imaginary modes and those under 50 cm⁻¹ raised to that, which understates the entropy of what is loosely bound.", "°C": [200, 300, 400], "rev-vdW-DF2_zero_point_change_on_adsorbing_eV": 0.05, "free_energy_of_adsorption_at_10_Pa_eV": {"rev-vdW-DF2": [0.6, 0.82, 1.05], "r²SCAN+rVV10": [0.43, 0.65, 0.88], "optB88-vdW": [0.56, 0.79, 1.02]}, "log10_rate_constant_per_s": {"rev-vdW-DF2": [10.5, 11.4, 11.9], "r²SCAN+rVV10": [8.7, 9.9, 10.7], "optB88-vdW": [10.1, 11.1, 11.7], "range": [1.8, 1.5, 1.2]}, "unbound_at_this_structure_or_too_weakly_bound_for_a_rate_in": ["RPBE"]}, "in_rev-vdW-DF2": {"bonded": "O to 1 Pt", "bonds_to_the_slab_Å": {"O5–Pt(s)": [2.31]}, "own_bonds_Å": {"C1–H2": 1.1, "C1–H3": 1.1, "C1–H4": 1.1, "C1–O5": 1.45, "O5–H6": 0.98}, "bader_charge_e": 0.11, "bader_charges_e": {"C1": 0.44, "H2": 0.05, "H3": 0.03, "H4": 0.03, "O5": -1.01, "H6": 0.56}, "work_function_eV": {"clean": 5.95, "with_it": 5.26}, "d_band_centre_of_the_bonded_atoms_when_clean_eV": -2.18, "largest_move_of_a_slab_atom_Å": 0.05, "wavenumbers_cm-1": "50 67 73 152 182 239 529 950 1039 1124 1297 1406 1428 1434 2922 3003 3049 3567", "structure_Å": "C1 0.00 0.00 3.11; H2 0.47 0.98 2.94; H3 -1.05 0.03 2.76; H4 0.05 -0.27 4.17; O5 0.77 -0.96 2.34; H6 0.37 -1.84 2.43; Pt(s) 0.78 -0.78 0.04"}, "run_times": ["a search for a fragment's poses with the learned potential PET-MAD (82 atoms): 348 s on 16 vCPUs (Intel Xeon).", "relaxations with a learned potential, and not DFT (82 atoms): 7 s on one shared H100.", "rev-vdW-DF2 relaxation of a slab, 3 runs (76 to 82 atoms): 85 to 331 s each on 16 vCPUs (Intel Xeon).", "rev-vdW-DF2 single point on a slab, with a search for lower electronic states, 3 runs (76 to 82 atoms): 26 to 551 s each on 16 vCPUs (AMD EPYC).", "r²SCAN+rVV10 single point on a slab, with a search for lower electronic states, 2 runs (76 to 82 atoms): 201 to 336 s each on 16 vCPUs (AMD EPYC).", "optB88-vdW single point on a slab, with a search for lower electronic states, 2 runs (76 to 82 atoms): 106 to 199 s each on 16 vCPUs (AMD EPYC, Intel Xeon).", "RPBE single point on a slab, with a search for lower electronic states, 2 runs (76 to 82 atoms): 88 to 99 s each on 16 vCPUs (AMD EPYC, Intel Xeon).", "rev-vdW-DF2 force constants of an adsorbate by finite differences in the DFT code (82 atoms): 717 s on 16 vCPUs (AMD EPYC)."]}